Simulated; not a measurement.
{"formula": "C10H22Cl2N2O4", "space_group": "P-1", "property": "band gap", "method": {"name": "HSE06, without phonons or spin–orbit coupling, but for the values that name the coupling", "program": "dft", "known_error": "In our tests on crystals of molecules or rare-gas atoms, HSE06's gap was 2 to 4.6 eV narrower than our G₀W₀'s and 3.8 narrower than one measured band gap, though 0.3 above one edge of absorption."}, "notes": ["Coordinates of k are in the reciprocal axes of the conventional cell."], "values": {"band_gap_eV": 6.63, "gap_type": "direct", "valence_top_at": "zone-boundary point k = (−0.5, 0.5, 0.5)", "conduction_bottom_at": "zone-boundary point k = (−0.5, 0.5, 0.5)", "least_direct_gap_eV": 6.63, "band_gap_with_spin_orbit_eV": 6.63}, "structure": {"cell": {"a": 6.652, "b": 7.223, "c": 8.219, "alpha": 94.65, "beta": 94.6, "gamma": 111.2}, "sites": [["C", "2i", 0.0035, 0.4776, 0.267], ["C", "2i", 0.1447, 0.6389, 0.8884], ["C", "2i", 0.2646, 0.1525, 0.7721], ["C", "2i", 0.4285, 0.0681, 0.7153], ["C", "2i", 0.4208, 0.0457, 0.5293], ["H", "2i", 0.094, 0.5316, 0.6314], ["H", "2i", 0.079, 0.6332, 0.2452], ["H", "2i", 0.0987, 0.0532, 0.725], ["H", "2i", 0.1693, 0.2338, 0.9953], ["H", "2i", 0.2427, 0.036, 0.9929], ["H", "2i", 0.2553, 0.9525, 0.4737], ["H", "2i", 0.2952, 0.3001, 0.7334], ["H", "2i", 0.3992, 0.9225, 0.7596], ["H", "2i", 0.4375, 0.2688, 1.0042], ["H", "2i", 0.4092, 0.8331, 0.2283], ["H", "2i", 0.4573, 0.1926, 0.4858], ["O", "2i", 0.0989, 0.766, 0.9753], ["O", "2i", 0.3057, 0.59, 0.9138], ["N", "2i", 0.2802, 0.1759, 0.9545], ["Cl", "2i", 0.2182, 0.3939, 0.3295]], "relaxed_in": "r²SCAN+rVV10", "starting_structure": "a measured one from the Crystallography Open Database"}, "ground_state": {"method": "r²SCAN+rVV10", "program": "dft", "energy_above_hull_meV_per_atom": 153, "band_gap_eV": 5.36, "magnetic_order": "none"}, "notes_on_the_results": {"notes": ["Spin–orbit coupling doesn't change the gap in r²SCAN on this structure, and so is taken not to change HSE06's."]}, "run_times": {"this_property": ["HSE06 single point with band energies (40 atoms, 18 k-points, bands at 7 k-points): 20 s on 16 vCPUs (AMD EPYC).", "r²SCAN single point, 2 runs (40 atoms): 8 s (36 k-points) and 12 s (120 k-points) on 16 vCPUs (AMD EPYC).", "r²SCAN single point with band energies, 2 runs (40 atoms, 36 k-points): 6 s (bands at 22 k-points) and 13 s (bands at 112 k-points) on 16 vCPUs (AMD EPYC).", "r²SCAN+SOC single point with band energies (40 atoms, 36 k-points, with a search for the band edges over many further k-points): 18 s on 16 vCPUs (AMD EPYC).", "Together these used 21 vCPU-minutes.", "Of these, the runs added for a study of the band edges with spin–orbit coupling (methods run: r²SCAN, r²SCAN+SOC) used 15 vCPU-minutes.", "A calculation may also rest on runs that weren't added for it."]}}